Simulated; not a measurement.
{"formula": "Li3B5O8(OH)2", "space_group": "P4_12_12", "property": "band gap under pressure", "method": {"name": "r²SCAN, from cells of slightly less and more volume with the shape and atoms relaxed, at 0 K", "program": "dft", "known_error": "In our tests of r²SCAN on nine mostly stiff crystals without moments, the gap's dE/d ln V was on average 1.0 eV from the measured one and its dE/dP 7 meV per GPa, though a soft crystal's error per GPa can be many times that."}, "notes": ["The remaining notes are on the crystal's structure and ground state.", "The gap in r²SCAN is typically 20 to 30% too narrow, by our tests."], "structure": {"cell": {"a": 6.823, "c": 14.522}, "sites": [["Li", "4a", 0.195, 0.195, 0], ["Li", "8b", 0.1359, 0.8492, 0.843], ["H", "8b", 0.0085, 0.4057, 0.2353], ["B", "4a", 0.9378, 0.9378, 0], ["B", "8b", 0.0069, 0.7468, 0.1434], ["B", "8b", 0.24, 0.2512, 0.7725], ["O", "8b", 0.0387, 0.2665, 0.2382], ["O", "8b", 0.05, 0.3083, 0.7295], ["O", "8b", 0.0951, 0.8547, 0.5197], ["O", "8b", 0.1266, 0.1759, 0.5822], ["O", "8b", 0.1983, 0.7217, 0.1207]], "relaxed_in": "r²SCAN", "starting_structure": "a measured one from the Crystallography Open Database"}, "values": {"gap_slope_with_pressure_meV_per_GPa": 54.2, "gap_slope_with_log_volume_eV": -4.1, "least_direct_gap_slope_with_log_volume_eV": -4.09, "hydrostatic_bulk_modulus_GPa": 75.6}, "ground_state": {"method": "r²SCAN", "program": "dft", "energy_above_hull_meV_per_atom": 0, "band_gap_eV": 6.61, "magnetic_order": "none"}, "notes_on_the_results": {"notes": ["With 2% less and more volume (steps of 0.02 in ln V), and the shape and atoms relaxed, the pressure changes by +1.59 and −1.43 GPa, which is a bulk modulus of 75.6 GPa. Each 1% of volume changes a by 0.40% and c by 0.19%.", "The r²SCAN gap changes by +82 meV when squeezed and by −82 meV when stretched, so dE/d ln V is −4.10 eV and dE/dP is 54.2 meV per GPa.", "The least direct gap changes by +83 meV when squeezed and by −81 meV when stretched, so its dE/d ln V is −4.09 eV and its dE/dP is 54.1 meV per GPa."]}, "run_times": {"this_property": ["r²SCAN relaxation in a fixed cell, 5 runs (80 atoms, 64 k-points): from 29 s (2 steps) to 62 s (6 steps) on 16 vCPUs (AMD EPYC), summing to 3.9 min.", "r²SCAN single point with band energies, 3 runs (80 atoms, 16 k-points, bands at 20 k-points): 19 to 40 s each on 16 vCPUs, summing to 82 s.", "Together these used 84 vCPU-minutes."]}}